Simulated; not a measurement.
{"formula": "CuHgSBr", "space_group": "Pmma", "property": "band gap under pressure", "method": {"name": "r²SCAN+rVV10, from cells of slightly less and more volume with the shape and atoms relaxed, at 0 K", "program": "dft", "known_error": "In our tests of r²SCAN on nine mostly stiff crystals without moments, the gap's dE/d ln V was on average 1.0 eV from the measured one and its dE/dP 7 meV per GPa, though a soft crystal's error per GPa can be many times that."}, "notes": ["The slopes leave out spin–orbit coupling, which can change them.", "The remaining notes are on the crystal's structure and ground state.", "A measured crystal that otherwise matches it is reported with a distortion to a lower symmetry, which the calculated one lacks.", "r²SCAN binds monovalent Cu in halides too weakly against divalent Cu and the metal, by 0.3 to 0.5 eV for each Cu atom in our tests against measurement. So it makes the real CuCl, CuBr and CuI unstable, and halides with less Cu too stable.", "r²SCAN+rVV10 puts Cu's and Ag's filled d levels too high, so such a compound's gap is typically 0.6 to 1.1 eV too narrow, and can close."], "caution": "Some of these results are doubtful; see the notes after them.", "structure": {"cell": {"a": 10.061, "b": 4.048, "c": 9.225}, "sites": [["Cu", "4i", 0.075, 0, 0.293], ["Hg", "2b", 0, 0.5, 0], ["Hg", "2f", 0.25, 0.5, 0.7229], ["S", "4j", 0.0116, 0.5, 0.7408], ["Br", "2e", 0.25, 0, 0.0525], ["Br", "2e", 0.25, 0, 0.4748]], "relaxed_in": "r²SCAN+rVV10", "starting_structure": "a calculated one from the Materials Project"}, "values": {"gap_slope_with_pressure_meV_per_GPa": 81.3, "gap_slope_with_log_volume_eV": -3.81, "least_direct_gap_slope_with_log_volume_eV": -3.94, "hydrostatic_bulk_modulus_GPa": 46.8}, "ground_state": {"method": "r²SCAN+rVV10", "program": "dft", "energy_above_hull_meV_per_atom": 26, "band_gap_eV": 0.92, "band_gap_with_spin_orbit_eV": 0.93, "magnetic_order": "none"}, "notes_on_the_results": {"notes": ["With 2% less and more volume (steps of 0.02 in ln V), and the shape and atoms relaxed, the pressure changes by +0.98 and −0.90 GPa, which is a bulk modulus of 46.8 GPa. Each 1% of volume changes a by 0.05%, b by 0.25% and c by 0.71%.", "The r²SCAN+rVV10 gap changes by +76 meV when squeezed and by −76 meV when stretched, so dE/d ln V is −3.81 eV and dE/dP is 81.3 meV per GPa.", "The least direct gap changes by +79 meV when squeezed and by −79 meV when stretched, so its dE/d ln V is −3.94 eV and its dE/dP is 84.2 meV per GPa.", "Its elastic constants didn't settle whether the structure is mechanically stable, and these results are for it with its symmetry kept.", "The remaining notes are on the crystal's structure and ground state.", "Another structure of this formula, one from the Materials Project in space group Pbam, lies 9 meV per atom below the crystal."]}, "run_times": {"this_property": ["r²SCAN+rVV10 relaxation in a fixed cell, 8 runs (16 atoms, 108 k-points): from 11 s (1 step) to 23 s (4 steps) on 16 vCPUs, summing to 2.4 min.", "r²SCAN+rVV10 single point with band energies, 3 runs (16 atoms): from 9 s (36 k-points, bands at 41 k-points) to 20 s (72 k-points, bands at 74 k-points) on 16 vCPUs (AMD EPYC), summing to 41 s.", "Together these used 49 vCPU-minutes."]}}